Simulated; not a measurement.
{"formula": "Ag5Br4F", "space_group": "R3m", "property": "refractive index and optical absorption", "method": {"name": "r²SCAN+rVV10 by independent particles, moved to HSE06's gap, without excitons, local fields, phonons or spin–orbit coupling", "program": "dft", "known_error": "In our tests on 54 crystals with direct gaps over 1.2 eV, it missed the refractive index measured below the gap by 3% on average, while Abbe numbers were about a quarter too high, and absorption near the edge was often only half the measured."}, "notes": ["The onsets share the error of HSE06's gap. In our tests on 80 compounds of Cu or Ag, HSE06 missed the measured gap by 0.35 eV on average, and was usually too narrow.", "The remaining notes are on the crystal's structure and ground state.", "r²SCAN+rVV10 puts Cu's and Ag's filled d levels too high, so such a compound's gap is typically 1 to 2 eV too narrow, and can close."], "caution": "Some of these results are doubtful; see the notes after them.", "values": {"refractive_index_at_long_wavelengths": 2.07, "electronic_permittivity": 4.29, "refractive_index_at_589_nm": 2.08, "refractive_index_at_589_nm_by_polarisation": {"across c": 2.08, "along c": 2.1}, "birefringence_at_long_wavelengths": 0.136, "birefringence_at_589_nm": 0.021, "abbe_number": null, "onset_of_direct_absorption_at_1_per_μm_eV": 1.28, "onset_above_band_gap_eV": 0.03, "onset_of_direct_absorption_at_10_per_μm_eV": 3.97, "direct_absorption_at_589_nm_per_μm": 6.0, "efficiency_of_an_ideal_solar_cell_0.5_μm_thick_by_direct_absorption_percent": 30.4}, "structure": {"cell": {"a": 4.204, "c": 51.926}, "sites": [["Ag", "3a", 0, 0, 0], ["Ag", "3a", 0, 0, 0.1873], ["Ag", "3a", 0, 0, 0.3753], ["Ag", "3a", 0, 0, 0.5934], ["Ag", "3a", 0, 0, 0.7812], ["Br", "3a", 0, 0, 0.1362], ["Br", "3a", 0, 0, 0.5423], ["Br", "3a", 0, 0, 0.7302], ["Br", "3a", 0, 0, 0.948], ["F", "3a", 0, 0, 0.3325]], "relaxed_in": "r²SCAN+rVV10", "starting_structure": "a calculated one from the Alexandria database"}, "ground_state": {"method": "r²SCAN+rVV10", "program": "dft", "energy_above_hull_meV_per_atom": 115, "magnetic_order": "none"}, "notes_on_the_results": {"notes": ["Every transition is moved up by 0.82 eV, which makes the least direct gap 1.25 eV, as in HSE06. That is also its band gap.", "The transition across r²SCAN+rVV10's least direct gap, at Γ, is weak: its Kane energy 2|p|²/m is 0.38 eV, as a mean over polarisations (0.56 across c and 0.00 along c). That is summed over the 2 transitions within about 0.03 eV of the lowest. The first transition at that point whose mean Kane energy is 1 eV or more lies 0.41 eV higher.", "Some polarisation reaches 1 per μm at 1.26 eV, and at 1.58 eV all of them do, a spread of 0.32 eV. By axis, it is first reached at 1.26 eV across c and 1.58 eV along c.", "Up to 8 eV, the mean ε₂, smoothed by 0.1 eV, has a peak of 1.2 at 2.0 eV.", "Light of 589 nm lies above the direct gap, so the index there is the real part of a complex one, which we haven't tested and which can change fast with the wavelength. The mean index doesn't rise from 656 nm to 486, where it is 2.16 and 2.03, so it has no Abbe number.", "Sunlight (AM1.5G) offers 37.5 mA/cm² above the band gap of 1.25 eV, of which a film 500 nm thick on a mirror, with no reflection at its front, absorbs 34.6. With only the radiative loss of a perfect absorber with that gap, a film's efficiency would be 30.4%. That is as uncertain as the absorption near the edge.", "The shift exceeds the gap that it corrects, so the strength of the absorption near the edge is uncertain.", "Spin–orbit coupling, which is left out, narrows the band gap by 0.08 eV, and may move the onsets by as much.", "The remaining notes are on the crystal's structure and ground state.", "The crystal's relaxation moved far from the starting structure."]}, "run_times": {"this_property": ["HSE06 single point with band energies (10 atoms, 64 k-points, bands at 1 k-point): 34 s on 16 vCPUs (Intel Xeon).", "r²SCAN+rVV10 single point with independent-particle optics (10 atoms, 169 k-points, 114 bands, k·p interpolation between the k-points): 61 s on 4 vCPUs (Intel Xeon).", "r²SCAN+rVV10 single point with independent-particle optics (10 atoms, 169 k-points, 1 k-point for the optics, 14 empty bands): 53 s on 4 vCPUs (Intel Xeon).", "Together these used 17 vCPU-minutes."]}}